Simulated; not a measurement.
{"material": "amorphous SiO₂/largely crystalline HfO₂ with an oxide layer of 50% In and 50% Ti", "family": "dipole layers between amorphous silica and largely crystalline hafnia", "design": {"dopant": "In", "codopant": "Ti", "share": 50}, "added_cations_1e14_per_cm2": {"In": 3.63, "Ti": 3.63}, "method": "Learned potentials made this structure. NEP89 quenched the two films, and PET-MAD relaxed them, and then, with every mass set to 25 u, melted the middle of the stack at 5000 K, held it at 3200 K for 4.5 ps, cooled it to 1400 K in 9 ps and then to 100 K, and relaxed it. r²SCAN at 500 eV (PAW, Γ point, dipole correction) then relaxed it for up to 12 steps, towards 0.12 eV/Å. Atoms tagged 0 stayed where the potentials put them, and those tagged 2 moved as one body. The undoped stacks' and crystalline oxides' values were calculated beforehand in the DFT code, with the same PAW files. A threshold shift is the vacuum step of a blank, which is the same stack with a layer of HfO₂, less this stack's.", "check_against_measurements": "This method missed its check: for six elements, differences between mean shifts were 0.32 V off, where 0.25 was allowed and predicting no change gives 0.44. That supports a large change's direction, and not its size. The other quantities are unchecked. No measured shift was compared for In. Measured with Ti alone, in other stacks: about +0.25 V for 1 nm of its oxide (Maeng et al., Applied Physics Letters 96, 082905, 2010).", "limits": "There is no silicon channel, gate metal or fixed charge, and the layer was put at the interface by hand. The potentials have no explicit long-range electrostatics. PET-MAD's energies favour large dipoles more than r²SCAN's do, so it probably exaggerates differences between layers. The slab's free faces can set its gap. The melt's height is fixed by an assumed volume for each oxide, which the added thickness mostly repeats.", "note": "This is one small glass. Its step scatters from glass to glass by 0.6 to 1.2 V, depending on the layer, so only the mean of many is a prediction. A state's shares are as the DFT code divides it among the atoms, and another division would give other shares.", "zero_of_the_shifts": "The blank only adds HfO₂ to HfO₂, which should shift nothing, yet its vacuum step lies 0.26 ± 0.05 V from that of the stack with no layer, for an unknown cause. So the zero of these shifts is unsure by about that much, and those from the blank were mostly more negative than the measured ones. This layer's mean shift is negative from the blank and positive from the stack with no layer, so the calculation doesn't show which way it moves a threshold.", "threshold_shift_of_all_cells_V": {"mean": -0.048, "standard_error": 0.059, "cells": 126, "mean_from_the_stack_with_no_layer": 0.223}, "r2SCAN": {"vacuum_step_hafnia_less_silica_eV": -0.749, "slab_gap_eV": 2.895, "highest_filled_state_shares": {"Si": 0.0, "O": 0.93, "Hf": 0.03, "Ti": 0.01, "In": 0.03}, "lowest_empty_state_shares": {"Si": 0.02, "O": 0.4, "Hf": 0.03, "Ti": 0.26, "In": 0.29}, "threshold_shift_V": -0.759, "largest_force_left_eV_per_angstrom": 0.16, "dopants": {"In": {"effective_coordination_number": 4.99, "oxygen_bond_angstrom": 2.163, "share_of_its_oxygens_on_Si": 0.16, "share_of_its_oxygens_on_Hf": 0.79}, "Ti": {"effective_coordination_number": 4.1, "oxygen_bond_angstrom": 1.845, "share_of_its_oxygens_on_Si": 0.31, "share_of_its_oxygens_on_Hf": 0.56}}, "Si_O_Si_bridges": 44, "oxygens_on_one_Si": 7, "O_O_bonds": 0}, "structure_from_the_learned_potentials": {"cell_angstrom": [10.5, 10.5, 29.0], "elements": "Si O O O O O O Si O Si O O Si O Si Si O O O O O O O Si O Si Si Si O Si O O Si O Si O O O Si Si O O O O O O Si Si O O O O O O Si Si O O O O O Si Si O O O O Si O Si O Si O Hf Hf O Hf Hf Hf O O Hf Hf O O Hf Hf O Hf O O O O O O O Hf O Hf Hf O O O Hf O O O O O O Hf O O Hf O O O Hf O O O Hf O O O Hf O Hf O O O O O O O Hf Hf O Hf Hf O O O O Ti O O O Ti O In O O O O O O O O Ti O O Ti In In In", "tags": "0001010101010001011001101010100111000001011010011110001100101100101111101222212122212212112121222111122122112211111112222221122111212121122121111111111111111111111111", "positions_angstrom": [[4.192, 7.309, 6.276], [10.113, 2.678, 6.952], [5.676, 0.878, 5.154], [4.697, 4.22, 11.978], [7.445, 2.252, 6.659], [3.37, 6.362, 12.546], [2.158, 2.069, 6.43], [6.735, 8.861, 11.231], [2.629, 6.923, 6.048], [0.036, 1.055, 11.487], [1.363, 6.406, 8.376], [2.346, 5.208, 10.53], [7.486, 5.762, 8.61], [6.693, 7.176, 8.497], [5.198, 10.013, 5.973], [8.645, 0.218, 9.788], [8.448, 8.192, 6.409], [7.831, 5.419, 10.161], [9.023, 6.122, 12.576], [10.499, 6.681, 6.009], [5.989, 3.708, 5.286], [2.764, 2.574, 11.001], [1.997, 7.733, 10.779], [3.377, 1.341, 7.226], [3.1, 8.819, 13.133], [1.363, 6.176, 6.749], [2.514, 2.182, 12.586], [5.959, 2.256, 6.036], [6.268, 8.914, 12.734], [1.162, 3.162, 7.112], [6.44, 9.789, 6.994], [9.375, 6.94, 17.772], [1.361, 6.424, 9.996], [9.909, 10.241, 10.716], [8.837, 1.728, 7.257], [5.156, 6.067, 5.916], [8.263, 9.516, 8.812], [6.666, 4.734, 7.656], [5.213, 7.354, 9.114], [9.824, 7.125, 13.611], [4.788, 8.552, 5.37], [6.536, 2.264, 11.978], [4.723, 6.137, 10.096], [4.737, 2.256, 7.136], [9.166, 1.772, 12.014], [1.644, 3.34, 8.668], [6.424, 5.077, 6.062], [7.683, 1.207, 12.415], [0.598, 9.326, 16.459], [5.78, 3.034, 14.322], [2.088, 3.395, 13.552], [8.926, 6.031, 7.927], [8.643, 1.626, 8.864], [3.774, 10.405, 6.642], [5.258, 2.89, 12.785], [8.798, 6.451, 11.016], [4.245, 7.67, 7.873], [7.83, 5.786, 5.561], [5.533, 8.623, 10.152], [1.404, 4.589, 6.425], [0.858, 7.371, 13.104], [2.315, 7.637, 12.411], [8.938, 6.659, 6.416], [8.978, 0.225, 6.644], [1.279, 1.058, 12.53], [2.813, 1.052, 8.723], [10.287, 6.39, 10.38], [2.016, 2.149, 9.659], [0.544, 1.767, 10.145], [3.805, 5.422, 11.285], [8.003, 7.883, 10.949], [8.029, 9.513, 7.202], [0.827, 1.73, 19.973], [9.476, 1.551, 23.419], [4.228, 9.384, 22.318], [0.729, 7.945, 23.843], [5.977, 1.549, 23.42], [0.74, 3.214, 18.526], [9.476, 6.8, 23.418], [4.307, 6.913, 19.796], [2.478, 8.268, 22.026], [7.726, 9.387, 22.322], [2.477, 6.797, 23.415], [4.164, 9.639, 20.192], [0.724, 5.504, 23.785], [0.727, 4.134, 22.317], [9.407, 5.836, 19.776], [7.722, 5.507, 23.792], [2.512, 0.553, 19.727], [0.731, 9.732, 20.104], [7.728, 2.699, 23.846], [0.631, 4.351, 16.473], [5.977, 3.02, 22.03], [0.291, 1.398, 15.739], [7.728, 7.948, 23.846], [4.226, 7.945, 23.844], [7.726, 4.137, 22.32], [0.691, 4.412, 20.201], [7.645, 8.439, 18.284], [5.921, 0.358, 19.769], [7.688, 9.666, 20.186], [2.477, 3.017, 22.025], [4.225, 2.696, 23.844], [4.15, 8.304, 18.214], [7.722, 0.258, 23.794], [9.465, 0.298, 21.835], [0.609, 6.912, 19.886], [7.89, 4.732, 16.381], [0.729, 2.696, 23.843], [2.472, 0.293, 21.833], [2.47, 5.88, 19.72], [5.924, 9.553, 18.241], [7.868, 9.118, 16.249], [4.147, 3.232, 18.203], [4.312, 1.673, 19.555], [5.692, 10.185, 15.029], [3.086, 0.312, 14.984], [0.728, 9.384, 22.318], [9.476, 8.272, 22.03], [5.972, 0.297, 21.834], [0.724, 0.255, 23.787], [4.227, 4.135, 22.317], [2.474, 5.543, 21.833], [7.426, 1.67, 19.446], [5.998, 4.178, 18.153], [5.977, 6.797, 23.419], [5.971, 5.546, 21.832], [5.981, 5.671, 19.67], [2.679, 9.867, 18.117], [9.296, 9.711, 18.288], [4.227, 0.254, 23.79], [2.292, 1.936, 17.823], [5.978, 8.27, 22.031], [3.933, 8.356, 16.139], [9.465, 5.547, 21.833], [7.863, 3.127, 18.1], [9.511, 0.561, 19.742], [9.477, 3.021, 22.03], [2.477, 1.548, 23.417], [1.812, 0.393, 16.427], [4.227, 5.503, 23.789], [9.496, 4.42, 18.294], [7.719, 4.397, 20.138], [5.974, 6.944, 17.838], [6.088, 1.514, 15.475], [4.301, 4.38, 20.126], [4.1, 4.615, 16.281], [7.431, 0.038, 11.023], [9.552, 5.491, 16.536], [9.94, 6.323, 15.006], [5.941, 5.622, 16.133], [2.474, 4.387, 18.369], [8.922, 8.452, 13.79], [4.966, 1.947, 16.785], [7.673, 0.649, 13.894], [4.06, 1.768, 12.903], [6.462, 7.192, 14.873], [2.437, 7.197, 18.152], [9.608, 1.935, 18.199], [4.052, 9.348, 14.67], [7.692, 6.975, 19.777], [7.604, 1.78, 16.498], [7.186, 8.751, 14.49], [0.662, 8.37, 18.304], [9.222, 0.208, 16.206], [2.328, 4.241, 15.361]]}, "structure_after_r2SCAN": {"cell_angstrom": [10.5, 10.5, 29.0], "elements": "Si O O O O O O Si O Si O O Si O Si Si O O O O O O O Si O Si Si Si O Si O O Si O Si O O O Si Si O O O O O O Si Si O O O O O O Si Si O O O O O Si Si O O O O Si O Si O Si O Hf Hf O Hf Hf Hf O O Hf Hf O O Hf Hf O Hf O O O O O O O Hf O Hf Hf O O O Hf O O O O O O Hf O O Hf O O O Hf O O O Hf O O O Hf O Hf O O O O O O O Hf Hf O Hf Hf O O O O Ti O O O Ti O In O O O O O O O O Ti O O Ti In In In", "tags": "0001010101010001011001101010100111000001011010011110001100101100101111101222212122212212112121222111122122112211111112222221122111212121122121111111111111111111111111", "positions_angstrom": [[4.192, 7.309, 6.276], [10.113, 2.678, 6.952], [5.676, 0.878, 5.154], [4.596, 4.324, 11.934], [7.445, 2.252, 6.659], [3.299, 6.555, 12.491], [2.158, 2.069, 6.43], [6.679, 8.913, 11.151], [2.629, 6.923, 6.048], [-0.08, 1.146, 11.464], [1.363, 6.406, 8.376], [2.26, 5.279, 10.56], [7.486, 5.762, 8.61], [6.693, 7.176, 8.497], [5.198, 10.013, 5.973], [8.601, 0.234, 9.786], [8.448, 8.192, 6.409], [7.799, 5.42, 10.163], [9.033, 6.062, 12.533], [10.499, 6.681, 6.009], [5.989, 3.708, 5.286], [2.682, 2.609, 10.998], [1.917, 7.826, 10.669], [3.377, 1.341, 7.226], [2.928, 9.082, 12.893], [1.363, 6.176, 6.749], [2.322, 2.363, 12.595], [5.959, 2.256, 6.036], [6.118, 8.984, 12.612], [1.162, 3.162, 7.112], [6.44, 9.789, 6.994], [8.795, 7.12, 17.445], [1.293, 6.476, 9.975], [9.811, 10.275, 10.786], [8.837, 1.728, 7.257], [5.156, 6.067, 5.916], [8.263, 9.516, 8.812], [6.666, 4.734, 7.656], [5.213, 7.354, 9.114], [9.81, 7.067, 13.588], [4.788, 8.552, 5.37], [6.374, 2.258, 12.142], [4.678, 6.181, 10.096], [4.737, 2.256, 7.136], [9.007, 1.879, 11.879], [1.644, 3.34, 8.668], [6.424, 5.077, 6.062], [7.587, 1.213, 12.368], [-0.008, 9.598, 16.146], [5.491, 3.339, 14.353], [1.823, 3.641, 13.414], [8.926, 6.031, 7.927], [8.643, 1.626, 8.864], [3.774, 10.405, 6.642], [5.085, 3.034, 12.816], [8.753, 6.471, 11.004], [4.245, 7.67, 7.873], [7.83, 5.786, 5.561], [5.507, 8.68, 10.058], [1.404, 4.589, 6.425], [0.762, 7.524, 12.996], [2.215, 7.797, 12.291], [8.938, 6.659, 6.416], [8.978, 0.225, 6.644], [1.11, 1.218, 12.544], [2.813, 1.052, 8.723], [10.219, 6.462, 10.329], [1.99, 2.134, 9.651], [0.51, 1.713, 10.084], [3.717, 5.537, 11.283], [7.945, 7.902, 10.969], [8.029, 9.513, 7.202], [0.179, 1.939, 19.764], [8.815, 1.803, 23.152], [3.567, 9.637, 22.051], [0.068, 8.198, 23.575], [5.316, 1.802, 23.152], [0.084, 3.427, 18.331], [8.815, 7.053, 23.151], [3.661, 7.157, 19.542], [1.817, 8.52, 21.758], [7.065, 9.64, 22.054], [1.816, 7.05, 23.148], [3.511, 9.87, 19.915], [0.063, 5.757, 23.518], [0.066, 4.386, 22.049], [8.781, 6.098, 19.527], [7.061, 5.759, 23.524], [1.856, 0.786, 19.467], [0.079, 9.953, 19.836], [7.067, 2.952, 23.578], [-0.071, 4.276, 16.375], [5.316, 3.272, 21.763], [-0.289, 1.647, 15.444], [7.067, 8.201, 23.579], [3.565, 8.198, 23.577], [7.064, 4.389, 22.052], [0.01, 4.678, 19.962], [6.981, 8.692, 18.042], [5.238, 0.628, 19.505], [7.028, 9.92, 19.912], [1.816, 3.27, 21.757], [3.564, 2.949, 23.577], [3.521, 8.549, 17.98], [7.061, 0.51, 23.527], [8.804, 0.55, 21.567], [-0.032, 7.18, 19.602], [7.361, 4.933, 16.062], [0.068, 2.948, 23.576], [1.812, 0.546, 21.566], [1.81, 6.158, 19.464], [5.281, 9.816, 17.973], [7.291, 9.274, 16.041], [3.468, 3.509, 18.004], [3.63, 1.932, 19.372], [5.29, 10.512, 14.745], [2.602, 0.59, 14.826], [0.066, 9.636, 22.05], [8.815, 8.524, 21.763], [5.311, 0.549, 21.567], [0.063, 0.507, 23.52], [3.566, 4.387, 22.05], [1.813, 5.795, 21.565], [6.734, 1.93, 19.219], [5.366, 4.442, 17.852], [5.316, 7.05, 23.151], [5.31, 5.798, 21.565], [5.35, 5.929, 19.404], [2.025, 10.094, 17.843], [8.67, 9.914, 18.025], [3.566, 0.507, 23.522], [1.656, 2.168, 17.629], [5.317, 8.523, 21.763], [3.489, 8.603, 15.904], [8.804, 5.799, 21.566], [7.224, 3.344, 17.9], [8.866, 0.756, 19.485], [8.816, 3.274, 21.763], [1.816, 1.8, 23.15], [1.217, 0.684, 16.172], [3.566, 5.756, 23.521], [8.824, 4.664, 18.077], [7.057, 4.64, 19.869], [5.349, 7.169, 17.593], [5.442, 1.74, 15.438], [3.683, 4.627, 19.849], [3.392, 4.812, 16.058], [7.324, 0.092, 10.945], [9.0, 5.6, 16.341], [10.193, 6.169, 14.888], [5.305, 5.72, 15.916], [1.795, 4.648, 18.161], [8.718, 8.204, 13.921], [4.352, 2.1, 16.761], [7.748, 0.422, 13.72], [3.862, 1.958, 12.992], [6.048, 7.21, 14.685], [1.806, 7.44, 17.862], [8.947, 2.178, 18.016], [3.655, 9.679, 14.512], [7.073, 7.222, 19.514], [7.016, 1.93, 16.315], [6.934, 8.67, 14.322], [0.022, 8.613, 17.976], [8.647, 0.401, 15.807], [1.526, 4.664, 15.16]]}, "run_times": ["melt and quench of 2 cells with the learned potential PET-MAD, 64 runs (166 atoms): 2,006 to 6,057 s each on 4 vCPUs (AMD EPYC, Intel Xeon).", "r²SCAN relaxation, 127 runs (166 atoms): 87 to 971 s each on 16 vCPUs (AMD EPYC, Intel Xeon).", "HSE06 single point, 4 runs (166 atoms): 554 to 1,938 s each on 16 vCPUs (AMD EPYC, Intel Xeon)."]}